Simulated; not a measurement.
{"formula": "RbB3O5", "space_group": "P2_12_12_1", "property": "Pockels effect", "method": {"name": "r²SCAN perturbation theory for χ⁽²⁾, the Raman tensors, the Born charges and the vibrations at Γ, in a clamped cell at 0 K and at low optical frequency", "program": "The DFT code, with our own scripts for combining those by Veithen, Gonze and Ghosez's formula", "known_error": "In our tests on ten bulk crystals with gaps over 1.5 eV in r²SCAN, a main entry was typically 16% from the measured one and 0.6 to 1.3 times it, but three or four times off against films of AlN and GaN, and other entries were rougher."}, "notes": ["r is in Voigt's notation, with x, y and z along a, b and c. Symmetry gives the entries that aren't listed, and all change sign in the inverted crystal.", "Each largest value is over all polarisations of the light and directions of the field. The field's sense, which isn't given, is the one that makes r positive, and its parts' signs follow that.", "A field E changes the refractive index n by −n³rE/2.", "The remaining notes are on the crystal's structure and ground state.", "The gap in r²SCAN is typically 20 to 30% too narrow, by our tests."], "structure": {"cell": {"a": 6.226, "b": 8.461, "c": 8.735}, "sites": [["Rb", "4a", 0.134, 0.1566, 0.3964], ["B", "4a", 0.128, 0.21, 0.7974], ["B", "4a", 0.1315, 0.4996, 0.7563], ["B", "4a", 0.2149, 0.3805, 0.0087], ["O", "4a", 0.0909, 0.061, 0.7435], ["O", "4a", 0.1292, 0.3357, 0.6997], ["O", "4a", 0.1736, 0.2298, 0.9515], ["O", "4a", 0.2175, 0.5072, 0.9131], ["O", "4a", 0.2359, 0.3946, 0.1628]], "relaxed_in": "r²SCAN", "starting_structure": "a measured one from the Crystallography Open Database"}, "values": {"largest_r_pm_per_V": 0.58, "largest_n3r_pm_per_V": 2.04, "largest_n3r_over_the_permittivity_along_the_field_pm_per_V": 0.4, "of_the_largest_r": {"light_polarised": "at θ = 49° from z and φ = 30° from x", "field": "at θ = 67° from z and φ = 66° from x", "electrons_part_pm_per_V": 0.07, "ions_part_pm_per_V": 0.51, "clamped_permittivity_along_the_field": 5.14, "vibrations_that_give_most": [{"frequency_cm-1": 77, "part_pm_per_V": 0.26, "kinetic_energy": "68% on Rb and 25% on O"}, {"frequency_cm-1": 58, "part_pm_per_V": 0.1, "kinetic_energy": "86% on Rb and 10% on O"}]}, "r_pm_per_V": {"r52": -0.57, "r63": -0.45, "r41": -0.44}, "electrons_parts_pm_per_V": {"r52": -0.06, "r63": -0.06, "r41": -0.06}, "ions_parts_pm_per_V": {"r52": -0.51, "r63": -0.39, "r41": -0.38}, "refractive_indices_for_light_polarised": {"along a": 1.471, "along b": 1.558, "along c": 1.556}}, "ground_state": {"method": "r²SCAN", "program": "dft", "energy_above_hull_meV_per_atom": 1, "magnetic_order": "none"}, "notes_on_the_results": {"notes": ["The electrons' response keeps r²SCAN's own gap, which is about 6.1 eV on its k-mesh, though a mesh can miss the band edges. The cell is clamped, as above its acoustic resonances, so the part that a piezoelectric strain adds is left out.", "The product n³r is largest for about the same light and field as r.", "The ratio of n³r to the clamped permittivity along the field is largest for about the same light and field as r."]}, "run_times": {"this_property": ["r²SCAN DFPT Raman tensors and χ⁽²⁾ with their ground state (36 atoms, 12 k-points, 36-point k-mesh for the density and further k-points of its own for the field's response): 53 s on 16 vCPUs (Intel Xeon).", "r²SCAN DFPT Γ-point phonons, permittivity and Born charges with their ground state (36 atoms, 24 k-points, further k-points of its own for the field's response): 1.7 min on 16 vCPUs (Intel Xeon).", "Together these used 42 vCPU-minutes."]}}